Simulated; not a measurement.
{"formula": "Ti3PdC", "space_group": "I4/mcm", "property": "optical response and colour of a metal", "method": {"name": "r²SCAN", "program": "dft", "known_error": "In our tests on 21 metals, its reflectance near 633 nm missed the measured one by 4 percentage points in the median, but by 19 to 28 in copper, TiN and AuAl₂, and in an earlier test by 38 in VN."}, "notes": ["The spectrum is that of independent particles, without local fields or spin–orbit coupling. The free electrons' damping isn't calculated, but taken as 0.1 eV. The transitions between bands are smeared by 0.1 eV, and their lifetimes, which would smooth peaks and dips, are left out.", "A reflectance is a flat surface's at normal incidence, and the colour is that of its mirror reflection in daylight. They and ε are means over polarisations. The film is free-standing and has that mean ε, and the sunlight is AM1.5G. The sphere is far smaller than the wavelength, and a value for a range is a mean over photon energy. The dip is the lowest clear local minimum from 390 to 750 nm, and its place is only rough.", "The lowest plasmon is taken as the first energy at which ε₁ rises through zero with an ε₂ under 2, or under 5 if that zero is sharp. The strongest peak of energy loss can lie far higher. Over 8 eV ε₁ often grazes zero, so the plasmon can be many eV wide, and another zero could have counted. Its energy hasn't been tested against measurement."], "structure": {"cell": {"a": 5.815, "c": 8.395}, "sites": [["Ti", "4a", 0, 0, 0.25], ["Ti", "8h", 0.1956, 0.6956, 0], ["Pd", "4b", 0, 0.5, 0.25], ["C", "4c", 0, 0, 0]], "relaxed_in": "r²SCAN", "starting_structure": "a calculated one, made by putting other elements into a structure from the Materials Project or the Crystallography Open Database and relaxing it with the learned potential PET-OMat"}, "values": {"unscreened_plasma_energy_of_free_electrons_eV": 2.89, "least_unscreened_plasma_energy_over_polarisations_eV": 2.56, "polarisation_of_plasmon_and_onset": "along c", "lowest_plasmon_eV": 11.7, "interband_onset_eV": null, "reflectance_percent": {"450 nm": 54, "550 nm": 46, "633 nm": 49, "650 nm": 50}, "permittivity_at_633_nm": {"ε1": 5.5, "ε2": 16}, "dip_in_reflectance": {"wavelength_nm": 580, "reflectance_percent": 44}, "interband_ε2": {"0.5 eV": 47, "0.75 eV": 35, "1 eV": 31, "1.25 eV": 25, "1.5 eV": 19, "2 eV": 15, "3 eV": 14, "5 eV": 10}, "colour_CIELAB": {"L*": 74, "a*": 1, "b*": -7, "C*": 7}, "sunlight_absorbed_by_an_opaque_piece_percent": 47, "daylight_through_a_10_nm_film_percent": 24, "width_of_hyperbolic_range_eV": 0.0, "absorption_of_a_small_sphere_in_water_um2_per_um3": {"400 to 700 nm": 13, "700 to 1350 nm": 5.2}, "mean_interband_ε2_from_800_to_2500_nm": 30}, "ground_state": {"method": "r²SCAN", "program": "dft", "energy_above_hull_meV_per_atom": 11, "magnetic_order": "none"}, "notes_on_the_results": {"notes": ["The free electrons' plasma energy is 2.89 eV (2.6 across c and 3.4 along c). The plasmon is given for light polarised along c, where the crystal conducts best. That polarisation's ε₁ first rises through zero at 2.06 eV, but with an ε₂ of 9.1 that is too damped to count as a plasmon. The lowest zero that is sharp, or has little loss, is the plasmon at 11.70 eV.", "Up to 8 eV, the mean ε₂ of the transitions between bands has a local peak of 23 at 2.5 eV. For light polarised along c, the ε₂ of the transitions between bands is already over 1 at 0.3 eV, the lowest energy that is looked at, so no onset is given. A clear window, in which it stays under 1 just above the plasmon, is looked for only where the plasmon lies under 5 eV.", "At 633 nm, by axis, ε is 10 + 18i across c and −3.9 + 12i along c. Depending on the polarisation, it reflects 47% across c and 53% along c, a contrast of 6 points.", "Between 0.5 and 5 eV, a small sphere of it in water absorbs with its most prominent peak at 2.04 eV, where its cross-section for each volume is 12 μm² per μm³ and ε is −0.80 + 9.3i for the polarisation that absorbs most. By 5 eV that cross-section has risen further, to 48. The sphere's plasmon needs ε₁ near −3.5 and a small ε₂.", "From 0.49 eV to 2.05 eV, ε₁ is negative for one polarisation and positive for another, and that is the widest of several such stretches. But to count as hyperbolic it has to be larger in size than ε₂ in both, and no such range is 0.05 eV wide. Within that stretch it comes nearest at 1.25 eV, where ε is 10 + 23i across c and −13 + 29i along c."]}, "run_times": {"this_property": ["r²SCAN single point with independent-particle optics (10 atoms, 432 k-points, 144 bands, k·p interpolation between the k-points): 1.8 min on 4 vCPUs (AMD EPYC)."]}}